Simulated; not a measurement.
{"formula": "Na3InCl6", "space_group": "P-31c", "property": "phonon spectrum", "method": {"name": "harmonic phonons by finite displacements in r²SCAN+rVV10", "program": "The DFT code for the forces and phonopy 4.13 for the interpolation, with our own scripts for the force constants and sums", "known_error": "In our tests of r²SCAN on insulators without moments, the highest optical frequency at Γ, without any longitudinal shift, was typically 1.3% from the measured one (91 crystals) and the entropy at 298 K 1.2% (62), with nine in ten within about 6 and 4%, but one soft polar mode was 30% too low."}, "notes": ["The force constants are from frozen waves at 4 distinct wavevectors, on a superlattice that is at least 13 Å across.", "The LO–TO splitting is from Born charges and ε∞ found by perturbation theory with r²SCAN.", "The sums over the modes are given whether or not the crystal survives to each temperature, and leave out anharmonicity and thermal expansion.", "An instability between the calculated wavevectors could be missed, as could a weak one to a uniform strain.", "The Debye temperature is that of a Debye spectrum with the same mean frequency, and can lie far from the usual one, which rests on the sound waves.", "The dispersion's lines are in the reciprocal axes of the conventional cell, and run from Γ up to the wave that doubles the primitive cell. A point with * is interpolated, which is least sure for the lowest branches, and can make a real mode imaginary. At ζ = 0 the longitudinal modes have their shift for that direction.", "The remaining notes are on the crystal's structure and ground state.", "The gap of a halide in r²SCAN+rVV10 is typically 25 to 35% too narrow, by our tests."], "values": {"has_imaginary_modes": false, "highest_frequency_cm-1": 294, "optical_frequencies_at_gamma_cm-1": [43, 43, 46, 61, 61, 70, 87, 87, 93, 99, 106, 106, 116, 117, 117, 117, 119, 121, 121, 122, 122, 130, 130, 135, 135, 143, 154, 157, 172, 172, 176, 176, 176, 177, 177, 179, 179, 184, 194, 198, 198, 204, 204, 209, 209, 210, 211, 212, 212, 257, 257, 257, 257, 264, 275, 277, 294], "frequencies_at_zone_boundary_cm-1": {"A": [26, 26, 26, 26, 42, 42, 74, 74, 76, 76, 76, 76, 106, 106, 112, 112, 112, 112, 124, 124, 124, 124, 125, 125, 131, 131, 131, 131, 155, 155, 164, 164, 172, 172, 172, 172, 179, 179, 179, 179, 201, 201, 201, 201, 201, 201, 211, 211, 211, 211, 215, 215, 257, 257, 257, 257, 276, 276, 294, 294], "M": [34, 37, 43, 43, 51, 52, 60, 72, 72, 74, 76, 78, 88, 90, 99, 100, 107, 113, 114, 119, 124, 125, 131, 134, 135, 137, 145, 149, 154, 154, 162, 164, 164, 168, 172, 174, 178, 180, 186, 187, 192, 192, 198, 202, 203, 204, 207, 211, 215, 217, 222, 225, 257, 261, 263, 266, 269, 272, 280, 282], "L": [36, 36, 40, 40, 58, 58, 62, 62, 67, 67, 85, 85, 90, 90, 98, 98, 111, 111, 118, 118, 120, 120, 131, 131, 141, 141, 145, 145, 155, 155, 160, 160, 168, 168, 172, 172, 181, 181, 186, 186, 192, 192, 202, 202, 203, 203, 207, 207, 217, 217, 226, 226, 259, 259, 263, 263, 273, 273, 280, 280]}, "dispersion_cm-1": {"(ζ, 0, 0)": {"ζ = 0": [0, 0, 0, 43, 43, 46, 61, 63, 70, 87, 87, 93, 99, 106, 108, 116, 117, 117, 117, 119, 121, 122, 122, 123, 130, 130, 135, 135, 143, 154, 157, 172, 173, 176, 176, 177, 177, 179, 179, 183, 184, 194, 198, 203, 205, 205, 209, 209, 210, 211, 212, 231, 257, 257, 257, 264, 275, 277, 292, 294], "ζ = 1/4*": [22, 27, 42, 44, 45, 52, 53, 66, 69, 84, 86, 90, 91, 96, 99, 104, 113, 113, 114, 118, 123, 125, 127, 130, 132, 137, 140, 143, 144, 157, 158, 164, 168, 172, 173, 175, 180, 184, 185, 187, 193, 195, 197, 199, 199, 204, 205, 210, 211, 212, 222, 228, 257, 259, 260, 263, 275, 278, 282, 288], "ζ = 1/2": [34, 37, 43, 43, 51, 52, 60, 72, 72, 74, 76, 78, 88, 90, 99, 100, 107, 113, 114, 119, 124, 125, 131, 134, 135, 137, 145, 149, 154, 154, 162, 164, 164, 168, 172, 174, 178, 180, 186, 187, 192, 192, 198, 202, 203, 204, 207, 211, 215, 217, 222, 225, 257, 261, 263, 266, 269, 272, 280, 282]}, "(ζ, ζ, 0)": {"ζ = 0": [0, 0, 0, 43, 43, 46, 61, 63, 70, 87, 87, 93, 99, 106, 108, 116, 117, 117, 117, 119, 121, 122, 122, 123, 130, 130, 135, 135, 143, 154, 157, 172, 173, 176, 176, 177, 177, 179, 179, 183, 184, 194, 198, 203, 205, 205, 209, 209, 210, 211, 212, 231, 257, 257, 257, 264, 275, 277, 292, 294], "ζ = 1/3*": [40, 40, 49, 49, 50, 50, 59, 69, 69, 69, 75, 75, 87, 91, 91, 93, 108, 108, 117, 119, 129, 129, 136, 136, 138, 138, 140, 150, 158, 160, 160, 163, 163, 171, 177, 177, 179, 179, 182, 182, 184, 190, 199, 199, 204, 204, 205, 211, 217, 221, 221, 224, 258, 265, 265, 266, 266, 269, 280, 280], "ζ = 1/2": [34, 37, 43, 43, 51, 52, 60, 72, 72, 74, 76, 78, 88, 90, 99, 100, 107, 113, 114, 119, 124, 125, 131, 134, 135, 137, 145, 149, 154, 154, 162, 164, 164, 168, 172, 174, 178, 180, 186, 187, 192, 192, 198, 202, 203, 204, 207, 211, 215, 217, 222, 225, 257, 261, 263, 266, 269, 272, 280, 282]}, "(0, 0, ζ)": {"ζ = 0": [0, 0, 0, 43, 43, 46, 61, 61, 73, 87, 87, 93, 99, 106, 106, 117, 117, 117, 119, 121, 121, 122, 122, 127, 130, 130, 135, 135, 143, 154, 157, 172, 172, 176, 176, 177, 177, 179, 179, 184, 188, 198, 198, 205, 205, 209, 209, 210, 211, 212, 212, 217, 257, 257, 257, 257, 275, 277, 294, 294], "ζ = 1/4*": [13, 13, 24, 37, 37, 47, 67, 67, 72, 83, 83, 86, 101, 108, 108, 112, 116, 116, 121, 121, 123, 124, 124, 127, 130, 130, 134, 134, 150, 155, 156, 172, 172, 174, 174, 176, 178, 178, 179, 179, 195, 199, 199, 204, 204, 206, 209, 209, 212, 212, 213, 216, 257, 257, 257, 257, 275, 277, 294, 294], "ζ = 1/2": [26, 26, 26, 26, 42, 42, 74, 74, 76, 76, 76, 76, 106, 106, 112, 112, 112, 112, 124, 124, 124, 124, 125, 125, 131, 131, 131, 131, 155, 155, 164, 164, 172, 172, 172, 172, 179, 179, 179, 179, 201, 201, 201, 201, 201, 201, 211, 211, 211, 211, 215, 215, 257, 257, 257, 257, 276, 276, 294, 294]}}, "density_of_states": {"bin_width_cm-1": 20, "percent_of_modes": [0, 4, 6, 6, 8, 8, 10, 8, 10, 11, 11, 3, 3, 8, 2]}, "mean_frequency_cm-1": 155, "mean_frequency_by_element_cm-1": {"Na": 155, "In": 132, "Cl": 158}, "debye_temperature_of_the_mean_frequency_K": 297, "widest_gap_cm-1": 23, "branch_groups": [{"branches": 52, "range_cm-1": [0, 233], "kinetic_energy_percent": {"Cl": 57, "Na": 34}}, {"branches": 8, "range_cm-1": [256, 294], "kinetic_energy_percent": {"Cl": 78, "In": 18}}], "zero_point_energy_meV_per_atom": 28.8, "vibrational_free_energy_meV_per_atom": {"50 K": 28, "100 K": 23, "200 K": 2, "298 K": -31, "600 K": -173, "1000 K": -422}, "vibrational_entropy_J_per_K_mol_atoms": {"50 K": 4.8, "100 K": 13.4, "200 K": 27.1, "298 K": 36.2, "600 K": 53.2, "1000 K": 65.8}, "isochoric_heat_capacity_J_per_K_mol_atoms": {"50 K": 8.2, "100 K": 16.6, "200 K": 22.2, "298 K": 23.6, "600 K": 24.6, "1000 K": 24.8}, "isochoric_specific_heat_at_298_K_J_per_g_K": 0.596, "mean_on_site_force_constant_N_per_m": {"Na": 36, "In": 173, "Cl": 63}, "rms_displacement_along_one_axis_at_298_K_Å": {"Na": 0.167, "In": 0.137, "Cl": 0.162}, "rms_displacement_along_one_axis_at_0_K_Å": {"Na": 0.075, "In": 0.044, "Cl": 0.065}, "rms_displacement_by_axis_at_298_K_Å": {"Na": {"c": 0.172, "perpendicular to c": 0.164}, "In": {"c": 0.135, "perpendicular to c": 0.138}, "Cl": {"c": 0.162, "perpendicular to c": 0.162}}}, "structure": {"cell": {"a": 6.825, "c": 12.326}, "sites": [["Na", "2a", 0, 0, 0.25], ["Na", "4f", "1/3", "2/3", 0.5377], ["In", "2c", "1/3", "2/3", 0.25], ["Cl", "12i", 0.0444, 0.3608, 0.1279]], "relaxed_in": "r²SCAN+rVV10", "starting_structure": "a calculated one from the Materials Project"}, "ground_state": {"method": "r²SCAN+rVV10", "program": "dft", "energy_above_hull_meV_per_atom": 0, "magnetic_order": "none"}, "notes_on_the_results": {"notes": ["The optical frequencies at Γ are without the shift of the longitudinal modes, which takes none above the highest.", "The zone's boundary is listed only where a wave doubles the cell. The softest mode there has 53% of its kinetic energy on Cl, 32% on In and 15% on Na, and moves the atoms mostly perpendicular to c."]}, "run_times": {"this_property": ["r²SCAN+rVV10 single point (20 atoms, 24 k-points): 14 s on 4 vCPUs (AMD EPYC).", "r²SCAN+rVV10 single point, 48 runs: from 8 s (20 atoms, 24 k-points) to 22 s (40 atoms, 12 k-points) on 16 vCPUs (AMD EPYC), summing to 12 min.", "r²SCAN DFPT permittivity and Born charges with their ground state (20 atoms, 32 k-points, further k-points of its own for the field's response): 16 s on 16 vCPUs (AMD EPYC).", "phonopy, phonon spectrum and thermal properties from given force constants (20 atoms): 6 s on 4 vCPUs (AMD EPYC).", "phonopy, phonon density of states from given force constants (20 atoms): 4 s on 4 vCPUs (AMD EPYC).", "phonopy, phonon dispersion from given force constants (20 atoms): 3 s on 4 vCPUs (AMD EPYC).", "Together these used 3.3 vCPU-hours."]}}